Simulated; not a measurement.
{"formula": "ScAl3", "space_group": "I4/mmm", "property": "orbital make-up of the electronic states", "method": {"name": "r²SCAN, with Löwdin's projections of the states", "program": "our DFT code", "known_error": "In our tests on 61 crystals, our DFT code and VASP agreed within 0.05 eV on a centre and 1 point on a share nine times in ten, but another choice of orbitals often changes a share by 10 to 60% of itself, and typically moves a centre by 0.1 eV, or by 0.3 for an early metal's d and 0.7 for a metal's p."}, "notes": ["Our DFT code projects the states on free atoms' orbitals, made orthogonal by Löwdin's method, and our own script averages over energy, so counts and shares are approximate.", "A shell's centre is the mean energy of the middle 80% of its filled states, over all its element's atoms, and its marks are the means around their 10% and 90% points. Its count includes its share of the bonds, so a formally empty shell has one too.", "Energies are from the Fermi level, and states are counted down to −17 eV. A shell may have gaps between its marks, so its centre is a mean and needn't be a level. Weight in a distant band can pull a mark far out, and the centre too.", "Densities of states are of both spins, and are converged to about 5%, except beside narrow peaks and in dips. Those at the Fermi level are averaged over about 0.1 eV, so beside a steep edge they take in its tail.", "The rest of the states lies in shells that aren't named, such as most elements' outer s, or in no orbital, as between the atoms. Most metals' empty p shells aren't projected on, so their neighbours' counts and shares take in part of that weight.", "The d shell of Sc is wide enough to take in part of the neighbours' states, so its weight in the filled states and at the Fermi level can be too high."], "structure": {"cell": {"a": 4.004, "c": 8.767}, "sites": [["Sc", "2a", 0, 0, 0], ["Al", "2b", 0, 0, 0.5], ["Al", "4d", 0, 0.5, 0.25]], "relaxed_in": "r²SCAN", "starting_structure": "a calculated one from the Alexandria database"}, "values": {"filled_shells": {"Sc 3d": {"electrons_per_atom": 2.1, "centre_eV": -1.65, "lower_mark_eV": -5.0, "upper_mark_eV": -0.2}, "Al 3p": {"electrons_per_atom": 2.2, "centre_eV": -3.18, "lower_mark_eV": -7.2, "upper_mark_eV": -0.7}}, "states_at_the_fermi_level_per_eV_per_atom": 0.47, "mean_states_per_eV_per_atom_in_ranges_from_the_fermi_level": {"−1.5 to 0 eV": 0.58, "−0.3 to 0 eV": 0.48, "0 to 0.3 eV": 0.51, "0 to 1.5 eV": 0.34}, "shares_at_the_fermi_level_percent": {"Sc 3d": 48, "Al 3p": 41, "the rest": 11}, "states_at_the_fermi_level_per_eV_per_atom_of_its_element": {"Sc 3d": 0.9, "Al 3p": 0.26}}, "ground_state": {"method": "r²SCAN", "program": "our DFT code", "energy_above_hull_meV_per_atom": 105, "magnetic_order": "none"}, "notes_on_the_results": {"notes": ["Within 1.5 eV of the Fermi level the density of states, per eV and atom and averaged over about 0.1 eV, is highest (0.69) at −0.85 eV. It stays above half of that from −2.93 to +0.58 eV, which reaches beyond those 1.5 eV. Within 1.5 eV of the Fermi level it is lowest (0.21) at +1.15 eV.", "The remaining notes are on the crystal's structure and ground state.", "The crystal lies 105 meV per atom above another structure of this formula, one from the Materials Project in space group Pm-3m."]}, "run_times": {"this_property": ["Our DFT code, r²SCAN single point with density of states (4 atoms, 10×10×10 k-mesh, 18×18×18 k-mesh for the density of states): 16 s on 4 vCPUs (AMD EPYC)."]}}